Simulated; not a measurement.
{"formula": "KPrS2", "space_group": "R-3m", "property": "large polarons", "method": {"name": "r²SCAN+rVV10, by Fröhlich's model and Feynman's solution of it, from the band masses, the Born charges and the vibrations at Γ, with the response to a field in r²SCAN", "program": "our DFT code", "known_error": "In our tests on six simple semiconductors and halides, the electrons' coupling lay within 20% of the value that follows from measurements in five (listed by Devreese, arXiv:cond-mat/0004497) and was half of it in CuCl (whose measured phonon we took from memory), and holes, edges of d or f bands and compounds of Pb, Bi or Po weren't tested; none of those tests used our PAW files with 4f in the core."}, "notes": ["With 4f held in the core, the band edges are those of the other electrons, and the real crystal may have a 4f level between them.", "Masses are in electron masses, at the polar phonons' energy from each band edge, and α is the Fröhlich coupling. The model leaves out short-range forces, which can trap a carrier whatever its α.", "Here k is in the reciprocal vectors of the cell that is given.", "The remaining notes are on the crystal's structure and ground state.", "Pr is calculated as trivalent, with its 4f electrons held in the core, so their moment and levels are left out. Its PAW file is pslibrary's, regenerated with an added f projector that was set by agreement with VASP.", "The gap in r²SCAN+rVV10 is usually too narrow, but the 4f levels that are left out, above all Pr's and Tb's, can really lie inside a wide gap, and make the real one narrower still."], "caution": "The crystal's structure or ground state is in some doubt; see the notes after the results.", "values": {"electron_frohlich_coupling": 2.05, "electron_polaron_binding_meV": 74, "electron_polaron_mass_m_e": 0.86, "hole_frohlich_coupling": 2.47, "hole_polaron_binding_meV": 90, "hole_polaron_mass_m_e": 1.5, "mean_longitudinal_polar_phonon_meV": 35}, "structure": {"cell": {"a": 4.206, "c": 21.872}, "sites": [["K", "3a", 0, 0, 0], ["Pr", "3b", 0, 0, 0.5], ["S", "6c", 0, 0, 0.2375]], "relaxed_in": "r²SCAN+rVV10", "starting_structure": "a measured one from the Crystallography Open Database"}, "ground_state": {"method": "r²SCAN+rVV10", "program": "our DFT code", "energy_above_hull_meV_per_atom": 0, "magnetic_order_without_4f_moments": "none"}, "notes_on_the_results": {"notes": ["ε∞ is 4.58 and ε₀ is 12.1, and 1/ε∞ − 1/ε₀, as a mean over directions, is 0.134. The longitudinal polar modes that screen most lie at about 36 meV.", "Electrons, at the zone-boundary point k = (0, 0.5, 1): the conductivity mass is 0.55, and α uses ⟨√m⟩² = 0.60. Summed over the polar modes, α is 2.05, and with a mean phonon of 35 meV the length √(ħ/2mω) is 13.4 Å. The polaron is bound by 74.0 meV, and its mass is 0.86. With the band's anisotropy, the coupling is taken to add to the polaron's mass as α = 2.30 would in a round band. By direction and band, the masses run from about 0.34 to 1.6 or more, so one mass stands for them only roughly.", "Holes, at Γ: the conductivity mass is 0.84, and α uses ⟨√m⟩² = 0.87, over 2 bands. Summed over the polar modes, α is 2.47, and with a mean phonon of 35 meV the length √(ħ/2mω) is 11.2 Å. The polaron is bound by 89.5 meV, and its mass is 1.5. With the band's anisotropy, the coupling is taken to add to the polaron's mass as α = 2.78 would in a round band. The bands' mixing, which is left out, would make the polaron heavier. By direction and band, the masses run from about 0.30 to 2.3 or more, so one mass stands for them only roughly.", "The remaining notes are on the crystal's structure and ground state.", "Learned potentials relaxed some other structures of this formula and put them higher, and DFT didn't calculate them, so one may still be lower."]}, "run_times": {"this_property": ["Our DFT code, r²SCAN+rVV10 finite-difference Γ-point phonons with their ground state (4 atoms, 196 k-points): 67 s on 16 vCPUs (Intel Xeon).", "Our DFT code, r²SCAN DFPT permittivity and Born charges with their ground state (4 atoms, 196 k-points, 256-point k-mesh for the field's response in a reduced basis, 672-point k-mesh for the sum of the electric susceptibility): 2.2 min on 4 vCPUs (AMD EPYC).", "Our DFT code, r²SCAN+rVV10 single point with band energies, 2 runs (4 atoms, 108 k-points): 4 s (bands at 98 k-points) and 11 s (bands at 56 k-points) on 4 vCPUs (AMD EPYC).", "Together these used 28 vCPU-minutes."]}}